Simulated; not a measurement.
{"formula": "Hf4Cu2O", "space_group": "Fd-3m", "property": "electric field gradients and quadrupole couplings", "method": {"name": "r²SCAN", "program": "dft", "known_error": "In our tests on 74 crystals, none a known magnet or with a U, 83 quadrupole couplings lay typically 10% from the measured ones, but small ones can be far off, and in four salts with nearly degenerate d orbitals Fe's Mössbauer splittings were mostly 1.6 to 3 times too large."}, "notes": ["The gradients are for atoms at rest. Vzz is the tensor's principal value of largest size. A coupling is the size of eQVzz/h, for the isotope's tabulated quadrupole moment Q (Stone, IAEA, INDC(NDS)-0833, 2021). A site's number counts its element's sites in the structure's order.", "Spin–orbit coupling is left out, which can move the gradients at and beside Hf. In our tests it moved some heavy elements' by next to nothing, and Bi's in Bi₂Se₃ by over half.", "The gradients are those of the magnetic state, whose order, uneven filling of the orbitals or slight distortion can give a site a gradient or an asymmetry that the structure's symmetry forbids. Where it makes a site's atoms differ, the largest is given. An NQR line leaves out the hyperfine field of that order, which would split it."], "caution": "Some of these results are doubtful; see the notes after them.", "structure": {"origin_choice": 2, "cell": {"a": 12.12}, "sites": [["Hf", "16c", 0, 0, 0], ["Hf", "48f", 0.4412, 0.125, 0.125], ["Cu", "32e", 0.211, 0.211, 0.211], ["O", "16d", 0.5, 0.5, 0.5]], "relaxed_in": "r²SCAN", "starting_structure": "a guess, made by putting other elements into another crystal's structure, and relaxing or resizing it with learned potentials"}, "values": {"sites": {"Hf1": {"Vzz_1e21_V_per_m2": 2.81, "asymmetry": 0.0, "isotope": "177Hf", "quadrupole_coupling_size_MHz": 229, "highest_NQR_line_MHz": 49.1}, "Hf2": {"Vzz_1e21_V_per_m2": 7.68, "asymmetry": 0.27, "isotope": "177Hf", "quadrupole_coupling_size_MHz": 626, "highest_NQR_line_MHz": 133}, "Cu": {"Vzz_1e21_V_per_m2": 0.94, "asymmetry": 0.0, "Vzz_axis": "along ⟨111⟩", "isotope": "63Cu", "quadrupole_coupling_size_MHz": 5.02, "highest_NQR_line_MHz": 2.51}, "O": {"Vzz_1e21_V_per_m2": 0.33, "asymmetry": 0.0, "isotope": "17O", "quadrupole_coupling_size_MHz": 0.206, "highest_NQR_line_MHz": 0.062}}}, "ground_state": {"method": "r²SCAN", "program": "dft", "energy_above_hull_meV_per_atom": 12, "magnetic_order": "ferromagnetic", "kind_of_order_is_decided_in_this_method": false}, "notes_on_the_results": {"notes": ["Among the atoms of Cu, Vzz lies along 4 different directions.", "By Löwdin's projections, Cu's d orbitals hold 9.61 electrons, and dxy + dx²−y² − (dxz + dyz)/2 − dz² is −0.03, with z along the axis of Vzz. These counts move charge from anions to cations, so they compare only between sites with like neighbours, and to about 0.03 electron. A positive imbalance makes Vzz more positive, but uneven p orbitals, which aren't counted, often outweigh it.", "At Hf1, Hf2 and O, a coarser mesh of k-points may change the gradient by up to a quarter, or by 0.04 × 10²¹ V/m² where it is small.", "The remaining notes are on the crystal's structure and ground state.", "The magnetic order is undecided, since a rougher run with opposed spins, which are slight within the atomic spheres, ended near or below parallel spins and wasn't followed up. DFT often gives a metal weak moments that the real one lacks, so this one's may not be real."]}, "run_times": {"this_property": ["r²SCAN single point with electric field gradients, 2 runs (28 atoms, spin-polarised): 1.7 min (5×5×5 k-mesh) and 3.4 min (6×6×6 k-mesh) on 16 vCPUs (Intel Xeon).", "r²SCAN single point (28 atoms, 6×6×6 k-mesh, spin-polarised): 2.1 min on 16 vCPUs (Intel Xeon).", "Together these used 1.9 vCPU-hours."]}}